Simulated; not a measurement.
{"material": "amorphous SiO₂/largely crystalline HfO₂ with an oxide layer of 50% Dy and 50% Nd", "family": "dipole layers between amorphous silica and largely crystalline hafnia", "design": {"dopant": "Dy", "codopant": "Nd", "share": 50}, "added_cations_1e14_per_cm2": {"Dy": 3.63, "Nd": 3.63}, "method": "Learned potentials made this structure. NEP89 quenched the two films, and PET-MAD relaxed them, and then, with every mass set to 25 u, melted the middle of the stack at 5000 K, held it at 3200 K for 4.5 ps, cooled it to 1400 K in 9 ps and then to 100 K, and relaxed it. r²SCAN in our DFT code at 500 eV (PAW, Γ point, dipole correction) then relaxed it for up to 12 steps, towards 0.12 eV/Å. Atoms tagged 0 stayed where the potentials put them, and those tagged 2 moved as one body. The undoped stacks' and crystalline oxides' values were calculated beforehand in our DFT code, with the same PAW files. A threshold shift is the vacuum step of a blank, which is the same stack with a layer of HfO₂, less this stack's. The learned potential is poor for open 4f shells, so it melted Y in place of Dy, and only the DFT relaxation tells the two apart. There Dy is trivalent, with its 4f electrons held in the core, so their levels are left out of the gap. The learned potential is poor for open 4f shells, so it melted La in place of Nd, and only the DFT relaxation tells the two apart. There Nd is trivalent, with its 4f electrons held in the core, so their levels are left out of the gap.", "check_against_measurements": "This method missed its check: for six elements, differences between mean shifts were 0.32 V off, where 0.25 was allowed and predicting no change gives 0.44. That supports a large change's direction, and not its size. The other quantities are unchecked. Measured with Dy alone, in other stacks: about −0.25 V from a 1 nm cap, of which an unknown share reached the interface (Van Elshocht et al., Journal of Vacuum Science and Technology B 27, 209, 2009). No measured shift was compared for Nd.", "limits": "There is no silicon channel, gate metal or fixed charge, and the layer was put at the interface by hand. The potentials have no explicit long-range electrostatics. PET-MAD's energies favour large dipoles more than r²SCAN's do, so it probably exaggerates differences between layers. The slab's free faces can set its gap. The melt's height is fixed by an assumed volume for each oxide, which the added thickness mostly repeats.", "note": "This is one small glass. Its step scatters from glass to glass by 0.6 to 1.2 V, depending on the layer, so only the mean of many is a prediction. A state's shares are as our DFT code divides it among the atoms, and another division would give other shares.", "caution": "Some of these results are doubtful; see the notes after them.", "zero_of_the_shifts": "The blank only adds HfO₂ to HfO₂, which should shift nothing, yet its vacuum step lies 0.26 ± 0.05 V from that of the stack with no layer, for an unknown cause. So the zero of these shifts is unsure by about that much, and those from the blank were mostly more negative than the measured ones.", "threshold_shift_of_all_cells_V": {"mean": -0.592, "standard_error": 0.069, "cells": 128, "mean_from_the_stack_with_no_layer": -0.327}, "r2SCAN": {"vacuum_step_hafnia_less_silica_eV": 0.671, "slab_gap_eV": 3.364, "highest_filled_state_shares": {"Si": 0.0, "O": 0.95, "Hf": 0.05, "Nd": 0.0, "Dy": 0.0}, "lowest_empty_state_shares": {"Si": 0.2, "O": 0.69, "Hf": 0.01, "Nd": 0.02, "Dy": 0.08}, "threshold_shift_V": -2.276, "largest_force_left_eV_per_angstrom": 0.082, "dopants": {"Dy": {"effective_coordination_number": 4.76, "oxygen_bond_angstrom": 2.221, "share_of_its_oxygens_on_Si": 0.52, "share_of_its_oxygens_on_Hf": 0.52}, "Nd": {"effective_coordination_number": 5.26, "oxygen_bond_angstrom": 2.394, "share_of_its_oxygens_on_Si": 0.39, "share_of_its_oxygens_on_Hf": 0.78}}, "Si_O_Si_bridges": 40, "oxygens_on_one_Si": 16, "O_O_bonds": 0}, "structure_from_the_learned_potentials": {"cell_angstrom": [10.5, 10.5, 30.0], "elements": "Si Si O O Si O O Si O Si Si Si O O O O Si Si O O O O Si O O O O O Si O Si O O O O O Si O Si O Si O O O O O O O O O Si O Si Si Si Si O Si O O O O O Si Si O O O O O O Si O Hf O Hf O O O O O O O O O Hf O Hf Hf O O O O O O Hf Hf O Hf Hf O O O O O O Hf Hf O Hf Hf Hf O O Hf O Hf O O Hf O Hf O O Hf Hf O Hf O O O O O O Hf O O O O Hf O Hf O O Nd O Nd O O Dy Nd Dy O Dy Nd O Dy O O O O O O O", "tags": "01100001000110100010110101011010010101101011100000010111000111101101010122212111112121121221121211112112222111212221222222221211222111221122111111111111111111111111", "positions_angstrom": [[4.136, 7.156, 6.683], [5.949, 8.625, 11.689], [6.122, 4.504, 10.746], [8.192, 3.64, 9.001], [0.783, 10.255, 6.335], [3.46, 0.611, 9.367], [5.888, 6.121, 8.902], [1.944, 8.767, 12.802], [10.328, 5.417, 8.28], [1.398, 2.364, 6.829], [1.23, 7.497, 6.254], [5.541, 7.356, 14.572], [7.55, 8.403, 11.168], [1.045, 3.868, 6.405], [1.911, 3.476, 9.947], [9.166, 0.664, 9.2], [3.33, 0.616, 7.76], [4.938, 7.411, 9.298], [5.134, 5.89, 13.931], [4.761, 0.127, 7.22], [4.314, 3.033, 18.312], [6.895, 7.304, 15.418], [5.347, 4.935, 7.88], [3.503, 0.957, 11.917], [4.253, 4.158, 8.789], [5.734, 8.392, 13.262], [7.31, 9.97, 7.436], [1.366, 6.142, 10.116], [8.573, 7.097, 11.055], [4.71, 5.647, 6.564], [7.692, 4.292, 10.399], [0.608, 2.029, 8.21], [0.932, 1.259, 5.7], [1.155, 0.893, 10.544], [3.703, 7.352, 8.242], [3.636, 4.784, 11.181], [5.804, 9.42, 7.504], [5.088, 2.3, 10.562], [9.447, 2.742, 12.28], [8.168, 1.87, 7.055], [0.755, 2.346, 9.801], [9.794, 10.191, 6.931], [5.759, 1.527, 13.113], [5.702, 10.18, 11.262], [2.305, 7.223, 13.161], [0.265, 6.257, 5.811], [1.03, 7.616, 7.884], [5.348, 8.243, 6.436], [2.071, 10.156, 7.353], [5.714, 8.797, 9.008], [7.937, 3.423, 7.428], [8.043, 3.506, 11.797], [8.584, 0.428, 7.678], [2.656, 0.23, 10.732], [4.709, 3.862, 10.331], [1.98, 4.835, 10.868], [6.418, 3.913, 7.251], [10.377, 4.962, 6.718], [2.784, 7.264, 5.826], [4.936, 7.556, 10.925], [8.881, 6.648, 12.521], [8.219, 5.798, 10.209], [9.255, 1.158, 12.475], [0.256, 6.779, 9.049], [5.15, 1.143, 11.709], [10.179, 2.956, 10.814], [2.973, 2.084, 7.13], [9.763, 7.718, 9.999], [0.846, 8.879, 5.484], [9.91, 3.556, 13.582], [8.918, 4.305, 6.473], [4.856, 1.588, 17.734], [3.501, 0.41, 24.452], [10.121, 7.408, 22.988], [5.987, 2.158, 22.688], [9.028, 5.66, 20.222], [5.985, 5.658, 22.696], [5.363, 8.743, 17.984], [9.814, 1.776, 15.898], [9.796, 3.862, 20.862], [7.139, 5.283, 19.782], [10.291, 5.088, 18.753], [0.736, 9.156, 22.696], [8.27, 10.238, 16.476], [0.734, 5.659, 22.702], [9.176, 9.111, 20.196], [0.296, 8.963, 12.752], [2.208, 2.159, 24.08], [8.088, 1.652, 16.921], [8.75, 3.907, 24.457], [8.711, 2.164, 22.493], [4.286, 7.752, 15.537], [10.083, 5.211, 15.943], [3.464, 2.165, 22.496], [9.566, 0.42, 20.875], [10.121, 3.908, 22.985], [3.477, 2.346, 20.208], [4.1, 3.436, 13.734], [10.39, 6.621, 17.322], [0.362, 3.085, 19.26], [5.986, 9.157, 22.693], [4.372, 6.076, 18.344], [0.099, 9.384, 18.825], [3.462, 9.156, 22.5], [3.499, 3.908, 24.455], [8.708, 5.657, 22.5], [2.207, 5.657, 24.085], [1.912, 10.124, 18.84], [1.898, 6.675, 17.484], [5.153, 9.323, 19.915], [2.207, 9.156, 24.084], [0.489, 3.295, 15.424], [8.75, 0.411, 24.447], [8.748, 7.408, 24.458], [7.456, 9.156, 24.081], [8.796, 7.293, 18.49], [10.124, 0.408, 22.98], [6.309, 3.907, 24.506], [3.458, 5.657, 22.498], [7.458, 2.159, 24.077], [3.498, 7.407, 24.453], [4.874, 0.409, 22.982], [6.311, 0.41, 24.506], [1.058, 3.906, 24.512], [3.539, 7.932, 17.378], [7.456, 5.657, 24.083], [5.217, 7.484, 20.809], [5.26, 5.629, 20.061], [1.061, 0.409, 24.506], [1.058, 7.41, 24.516], [6.308, 7.408, 24.509], [7.187, 2.94, 15.747], [1.62, 1.425, 19.799], [2.268, 3.889, 19.726], [4.87, 3.908, 22.981], [8.71, 9.154, 22.498], [4.846, 3.807, 20.85], [9.886, 7.354, 20.897], [0.736, 2.16, 22.693], [4.871, 7.406, 22.982], [7.275, 9.578, 19.713], [3.214, 5.164, 13.605], [1.641, 1.827, 14.768], [1.138, 3.186, 17.368], [7.574, 1.655, 20.456], [1.51, 4.793, 12.395], [6.456, 3.715, 13.918], [2.177, 4.803, 15.222], [6.406, 1.428, 18.215], [7.4, 8.454, 17.179], [0.03, 6.426, 13.964], [2.818, 4.592, 17.62], [2.462, 9.814, 13.908], [9.624, 10.137, 11.061], [0.345, 10.221, 15.32], [2.248, 9.561, 16.969], [3.621, 1.251, 14.324], [3.897, 0.669, 18.736], [10.231, 7.944, 15.793], [4.607, 1.339, 16.196], [3.169, 8.718, 19.397], [2.417, 9.217, 11.228], [5.07, 0.618, 20.884], [9.058, 2.223, 18.638]]}, "structure_after_r2SCAN": {"cell_angstrom": [10.5, 10.5, 30.0], "elements": "Si Si O O Si O O Si O Si Si Si O O O O Si Si O O O O Si O O O O O Si O Si O O O O O Si O Si O Si O O O O O O O O O Si O Si Si Si Si O Si O O O O O Si Si O O O O O O Si O Hf O Hf O O O O O O O O O Hf O Hf Hf O O O O O O Hf Hf O Hf Hf O O O O O O Hf Hf O Hf Hf Hf O O Hf O Hf O O Hf O Hf O O Hf Hf O Hf O O O O O O Hf O O O O Hf O Hf O O Nd O Nd O O Dy Nd Dy O Dy Nd O Dy O O O O O O O", "tags": "01100001000110100010110101011010010101101011100000010111000111101101010122212111112121121221121211112112222111212221222222221211222111221122111111111111111111111111", "positions_angstrom": [[4.136, 7.156, 6.683], [5.95, 8.69, 11.622], [6.107, 4.535, 10.767], [8.192, 3.64, 9.001], [0.783, 10.255, 6.335], [3.46, 0.611, 9.367], [5.888, 6.121, 8.902], [1.885, 8.835, 12.696], [10.328, 5.417, 8.28], [1.398, 2.364, 6.829], [1.23, 7.497, 6.254], [5.526, 7.483, 14.5], [7.538, 8.445, 11.08], [1.045, 3.868, 6.405], [1.898, 3.489, 9.956], [9.166, 0.664, 9.2], [3.33, 0.616, 7.76], [4.938, 7.411, 9.298], [5.151, 5.996, 13.871], [4.761, 0.127, 7.22], [4.204, 3.5, 18.042], [6.844, 7.485, 15.381], [5.347, 4.935, 7.88], [3.508, 0.996, 11.886], [4.253, 4.158, 8.789], [5.759, 8.5, 13.191], [7.31, 9.97, 7.436], [1.374, 6.17, 10.091], [8.539, 7.116, 11.0], [4.71, 5.647, 6.564], [7.674, 4.303, 10.39], [0.608, 2.029, 8.21], [0.932, 1.259, 5.7], [1.144, 0.905, 10.542], [3.703, 7.352, 8.242], [3.625, 4.875, 11.114], [5.804, 9.42, 7.504], [5.075, 2.337, 10.522], [9.445, 2.799, 12.279], [8.168, 1.87, 7.055], [0.744, 2.352, 9.806], [9.794, 10.191, 6.931], [5.767, 1.605, 13.062], [5.724, 10.248, 11.192], [2.281, 7.318, 13.099], [0.265, 6.257, 5.811], [1.03, 7.616, 7.884], [5.348, 8.243, 6.436], [2.071, 10.156, 7.353], [5.714, 8.797, 9.008], [7.937, 3.423, 7.428], [8.005, 3.489, 11.772], [8.584, 0.428, 7.678], [2.649, 0.256, 10.721], [4.692, 3.898, 10.336], [1.974, 4.866, 10.852], [6.418, 3.913, 7.251], [10.377, 4.962, 6.718], [2.784, 7.264, 5.826], [4.937, 7.582, 10.915], [8.787, 6.663, 12.471], [8.203, 5.799, 10.166], [9.305, 1.213, 12.529], [0.256, 6.779, 9.049], [5.152, 1.189, 11.678], [10.154, 2.974, 10.793], [2.973, 2.084, 7.13], [9.737, 7.712, 9.951], [0.846, 8.879, 5.484], [9.893, 3.711, 13.5], [8.918, 4.305, 6.473], [4.798, 2.068, 17.507], [3.423, 0.954, 24.159], [10.043, 7.951, 22.695], [5.909, 2.702, 22.395], [8.992, 6.179, 19.936], [5.907, 6.201, 22.402], [5.26, 9.205, 17.728], [9.837, 1.974, 15.871], [9.691, 4.376, 20.607], [7.084, 5.857, 19.515], [10.308, 5.494, 18.513], [0.658, 9.7, 22.403], [8.134, 10.551, 16.234], [0.655, 6.202, 22.408], [9.128, 9.65, 19.903], [0.245, 8.924, 12.505], [2.13, 2.702, 23.787], [8.028, 1.964, 16.752], [8.671, 4.45, 24.164], [8.632, 2.707, 22.199], [4.224, 7.953, 15.352], [10.108, 5.457, 15.732], [3.385, 2.709, 22.203], [9.499, 0.958, 20.576], [10.042, 4.452, 22.692], [3.419, 2.81, 19.995], [4.033, 3.536, 13.533], [10.311, 6.951, 17.045], [0.261, 3.436, 19.133], [5.908, 9.701, 22.4], [4.24, 6.547, 18.16], [0.002, 9.952, 18.464], [3.383, 9.7, 22.206], [3.421, 4.451, 24.161], [8.629, 6.2, 22.207], [2.129, 6.2, 23.792], [1.853, 10.621, 18.535], [1.796, 7.12, 17.213], [5.057, 9.84, 19.637], [2.129, 9.7, 23.79], [0.472, 3.488, 15.349], [8.672, 0.954, 24.154], [8.67, 7.951, 24.165], [7.378, 9.7, 23.788], [8.784, 7.695, 18.218], [10.046, 0.952, 22.686], [6.23, 4.45, 24.213], [3.38, 6.2, 22.205], [7.38, 2.702, 23.784], [3.42, 7.95, 24.16], [4.796, 0.952, 22.689], [6.232, 0.953, 24.213], [0.98, 4.45, 24.219], [3.456, 8.32, 17.169], [7.378, 6.2, 23.79], [5.127, 8.023, 20.529], [5.21, 6.147, 19.848], [0.983, 0.952, 24.213], [0.98, 7.953, 24.223], [6.23, 7.952, 24.216], [7.282, 3.284, 15.554], [1.583, 1.832, 19.637], [2.153, 4.316, 19.586], [4.792, 4.451, 22.688], [8.632, 9.698, 22.205], [4.791, 4.31, 20.56], [9.828, 7.895, 20.599], [0.658, 2.703, 22.4], [4.793, 7.949, 22.689], [7.211, 10.054, 19.441], [3.212, 5.298, 13.562], [1.58, 2.039, 14.596], [1.092, 3.446, 17.27], [7.463, 2.102, 20.221], [1.494, 4.886, 12.37], [6.342, 3.809, 13.731], [2.208, 4.974, 15.172], [6.328, 1.908, 18.04], [7.293, 8.806, 17.017], [0.037, 6.561, 13.787], [2.643, 5.036, 17.529], [2.266, 9.966, 13.765], [9.524, 10.171, 11.097], [0.258, 10.447, 15.213], [2.194, 10.017, 16.656], [3.515, 1.378, 14.243], [3.825, 1.117, 18.459], [10.185, 8.19, 15.446], [4.66, 1.762, 15.964], [3.054, 9.197, 19.121], [2.473, 9.227, 11.159], [5.024, 1.16, 20.587], [8.936, 2.666, 18.454]]}, "notes_on_the_results": {"known_limit": "Where our DFT code holds a lanthanide's 4f shell in the core, it uses pslibrary's PAW files with an added f projector. That projector was set by agreement with VASP, so a repeat in VASP isn't wholly independent. "}, "run_times": ["melt and quench of 2 cells with the learned potential PET-MAD, 64 runs (164 atoms): 3,372 to 6,911 s each on 4 vCPUs (AMD EPYC).", "r²SCAN relaxation in our DFT code, 128 runs (164 atoms): 130 to 1,704 s each on 16 vCPUs (AMD EPYC, Intel Xeon).", "HSE06 single point in our DFT code, 4 runs (164 atoms): 450 to 790 s each on 16 vCPUs (AMD EPYC)."]}